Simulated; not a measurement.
{"material": "amorphous SiO₂/largely crystalline HfO₂ with an oxide layer of 50% Ca and 50% Ta", "family": "dipole layers between amorphous silica and largely crystalline hafnia", "design": {"dopant": "Ta", "codopant": "Ca", "share": 50}, "added_cations_1e14_per_cm2": {"Ca": 3.63, "Ta": 3.63}, "method": "Learned potentials made this structure. NEP89 quenched the two films, and PET-MAD relaxed them, and then, with every mass set to 25 u, melted the middle of the stack at 5000 K, held it at 3200 K for 4.5 ps, cooled it to 1400 K in 9 ps and then to 100 K, and relaxed it. r²SCAN at 500 eV (PAW, Γ point, dipole correction) then relaxed it for up to 12 steps, towards 0.12 eV/Å. Atoms tagged 0 stayed where the potentials put them, and those tagged 2 moved as one body. The undoped stacks' and crystalline oxides' values were calculated beforehand in the DFT code, with the same PAW files. A threshold shift is the vacuum step of a blank, which is the same stack with a layer of HfO₂, less this stack's.", "check_against_measurements": "This method missed its check: for six elements, differences between mean shifts were 0.32 V off, where 0.25 was allowed and predicting no change gives 0.44. That supports a large change's direction, and not its size. The other quantities are unchecked. No measured shift was compared for Ca.", "limits": "There is no silicon channel, gate metal or fixed charge, and the layer was put at the interface by hand. The potentials have no explicit long-range electrostatics. PET-MAD's energies favour large dipoles more than r²SCAN's do, so it probably exaggerates differences between layers. The slab's free faces can set its gap. The melt's height is fixed by an assumed volume for each oxide, which the added thickness mostly repeats.", "note": "This is one small glass. Its step scatters from glass to glass by 0.6 to 1.2 V, depending on the layer, so only the mean of many is a prediction. A state's shares are as the DFT code divides it among the atoms, and another division would give other shares.", "zero_of_the_shifts": "The blank only adds HfO₂ to HfO₂, which should shift nothing, yet its vacuum step lies 0.26 ± 0.05 V from that of the stack with no layer, for an unknown cause. So the zero of these shifts is unsure by about that much, and those from the blank were mostly more negative than the measured ones.", "threshold_shift_of_all_cells_V": {"mean": -0.554, "standard_error": 0.076, "cells": 128, "mean_from_the_stack_with_no_layer": -0.289}, "r2SCAN": {"vacuum_step_hafnia_less_silica_eV": 1.138, "slab_gap_eV": 3.429, "highest_filled_state_shares": {"O": 0.95, "Si": 0.0, "Hf": 0.05, "Ca": 0.0, "Ta": 0.0}, "lowest_empty_state_shares": {"O": 0.68, "Si": 0.27, "Hf": 0.01, "Ca": 0.03, "Ta": 0.0}, "threshold_shift_V": -1.592, "largest_force_left_eV_per_angstrom": 0.097, "dopants": {"Ca": {"effective_coordination_number": 5.28, "oxygen_bond_angstrom": 2.418, "share_of_its_oxygens_on_Si": 0.64, "share_of_its_oxygens_on_Hf": 0.45}, "Ta": {"effective_coordination_number": 5.04, "oxygen_bond_angstrom": 1.939, "share_of_its_oxygens_on_Si": 0.2, "share_of_its_oxygens_on_Hf": 0.7}}, "Si_O_Si_bridges": 42, "oxygens_on_one_Si": 12, "O_O_bonds": 0}, "structure_from_the_learned_potentials": {"cell_angstrom": [10.5, 10.5, 30.0], "elements": "O O Si Si Si O O O Si O O Si O O Si O Si O Si Si O O O O O Si O Si O O O O Si O Si Si O O Si O O O O Si O O O O O O Si O O Si O O O O O O Si O Si O Si Si O O O Si Si O O O O O O O Hf O O Hf O Hf O Hf Hf O Hf O Hf Hf O O Hf O O O Hf O O O O O O Hf O O Hf O O Hf O O Hf O Hf O Hf O Hf Hf Hf O Hf O Hf O O O Hf O O O O O O O O O Hf O O Hf O O O O O Ca Ta O O O O O Ca Ca Ta O O Ta O Ta O Ca", "tags": "1110001110011001101110100001111000000010001001111010111100111110101110002211112111212211122112112221222112211121111121111221221112121211221111121111111111111111111111", "positions_angstrom": [[6.676, 9.085, 10.492], [8.867, 9.338, 12.574], [0.726, 3.601, 14.144], [5.177, 0.056, 7.178], [10.236, 8.836, 7.564], [8.065, 0.122, 8.877], [1.331, 9.889, 15.774], [10.075, 7.487, 11.343], [8.089, 10.254, 13.686], [1.141, 4.42, 7.957], [4.697, 5.555, 5.997], [1.381, 1.459, 12.05], [9.275, 7.104, 14.006], [2.021, 5.082, 5.593], [1.091, 3.98, 6.391], [1.65, 2.41, 13.37], [2.282, 8.978, 12.418], [6.965, 6.523, 7.141], [9.009, 7.732, 12.514], [4.604, 4.007, 9.486], [1.061, 6.597, 9.453], [5.476, 10.496, 8.741], [8.006, 6.939, 9.484], [4.266, 1.364, 6.779], [8.49, 2.088, 7.148], [3.159, 6.142, 6.123], [2.283, 10.496, 5.807], [6.72, 0.061, 9.798], [0.771, 2.902, 15.596], [2.091, 2.143, 10.793], [5.488, 6.785, 10.6], [9.384, 10.019, 6.768], [2.674, 8.983, 6.321], [4.204, 9.258, 6.898], [2.622, 1.268, 6.791], [8.585, 3.684, 6.804], [8.774, 4.814, 7.985], [2.877, 6.382, 7.71], [3.043, 1.389, 9.696], [6.706, 0.15, 6.572], [2.934, 7.616, 5.439], [1.292, 8.655, 7.152], [3.903, 8.959, 12.541], [8.154, 0.487, 7.299], [1.854, 2.555, 6.212], [1.416, 5.044, 14.092], [3.22, 4.872, 9.76], [6.512, 9.894, 13.575], [5.609, 3.841, 10.769], [9.471, 7.399, 7.371], [6.599, 2.745, 11.529], [7.084, 4.106, 6.214], [8.206, 3.021, 11.22], [8.439, 6.211, 15.284], [6.445, 1.235, 10.877], [3.615, 0.155, 10.448], [10.009, 3.853, 5.958], [5.543, 4.683, 8.361], [1.869, 8.594, 10.838], [9.776, 3.489, 13.345], [9.159, 2.356, 12.338], [7.597, 7.073, 12.019], [0.509, 7.999, 10.128], [2.164, 1.002, 8.351], [6.918, 7.455, 10.559], [2.068, 5.464, 8.774], [8.588, 7.418, 16.356], [4.097, 2.526, 9.161], [8.328, 1.351, 13.342], [8.352, 6.4, 8.003], [6.032, 5.204, 6.887], [10.206, 9.215, 9.144], [9.294, 3.332, 22.916], [1.788, 10.192, 22.298], [5.537, 9.411, 20.008], [9.433, 6.09, 18.543], [9.853, 0.51, 18.818], [2.18, 5.044, 20.705], [3.23, 8.592, 22.746], [1.636, 6.934, 18.66], [1.219, 7.168, 15.962], [10.221, 8.607, 15.623], [9.872, 8.676, 24.561], [5.781, 3.586, 21.534], [1.819, 1.597, 24.222], [3.0, 1.556, 22.56], [8.828, 8.004, 18.597], [4.912, 5.625, 21.598], [2.025, 1.176, 15.409], [4.048, 3.374, 22.712], [8.605, 1.413, 22.712], [0.417, 10.443, 20.487], [10.14, 8.474, 20.185], [6.729, 4.748, 23.457], [5.844, 0.194, 21.626], [4.996, 0.936, 18.254], [9.685, 7.026, 22.675], [7.131, 7.739, 24.487], [5.856, 6.612, 23.536], [9.833, 1.769, 20.988], [9.799, 10.167, 22.421], [1.423, 3.548, 22.423], [1.9, 8.644, 24.376], [6.696, 2.123, 22.455], [9.196, 4.866, 15.676], [0.545, 6.918, 24.136], [1.642, 6.808, 22.437], [1.89, 1.664, 20.758], [5.334, 7.397, 20.574], [3.283, 7.829, 20.865], [1.811, 5.023, 24.445], [5.735, 2.818, 17.782], [6.43, 4.882, 17.56], [5.429, 3.334, 15.785], [2.061, 8.594, 17.774], [7.408, 9.35, 18.07], [8.638, 5.236, 22.677], [4.558, 1.646, 20.906], [0.585, 3.455, 20.494], [1.673, 7.863, 13.406], [0.976, 6.643, 20.521], [2.942, 5.169, 22.737], [0.43, 3.38, 24.117], [2.776, 1.42, 17.082], [8.301, 8.535, 23.082], [9.814, 1.415, 24.404], [3.011, 1.875, 19.019], [10.1, 5.202, 20.979], [5.573, 9.803, 16.054], [7.298, 10.329, 23.08], [5.189, 5.242, 15.886], [9.835, 5.206, 24.457], [7.546, 0.666, 20.452], [5.315, 8.384, 22.299], [7.289, 7.066, 22.018], [3.716, 0.598, 14.439], [3.86, 6.759, 23.798], [4.226, 0.016, 22.984], [7.63, 1.919, 17.386], [1.949, 10.043, 19.14], [7.813, 5.0, 19.123], [4.128, 8.428, 17.918], [6.709, 3.064, 19.549], [0.606, 10.265, 24.01], [3.271, 5.639, 16.333], [7.496, 4.68, 21.054], [10.313, 1.495, 11.658], [10.389, 8.777, 17.546], [4.151, 3.43, 18.742], [4.181, 8.64, 10.165], [2.597, 6.526, 14.721], [7.005, 6.944, 19.333], [6.415, 3.2, 13.044], [9.301, 3.446, 19.076], [6.91, 5.859, 14.794], [1.657, 10.475, 12.648], [0.688, 4.93, 17.26], [5.856, 5.453, 12.583], [5.571, 9.669, 18.001], [8.869, 9.998, 15.05], [1.458, 3.21, 18.739], [4.756, 9.593, 14.379], [4.238, 5.698, 14.019], [8.456, 1.692, 19.12], [3.793, 8.1, 15.053], [7.73, 3.063, 15.105]]}, "structure_after_r2SCAN": {"cell_angstrom": [10.5, 10.5, 30.0], "elements": "O O Si Si Si O O O Si O O Si O O Si O Si O Si Si O O O O O Si O Si O O O O Si O Si Si O O Si O O O O Si O O O O O O Si O O Si O O O O O O Si O Si O Si Si O O O Si Si O O O O O O O Hf O O Hf O Hf O Hf Hf O Hf O Hf Hf O O Hf O O O Hf O O O O O O Hf O O Hf O O Hf O O Hf O Hf O Hf O Hf Hf Hf O Hf O Hf O O O Hf O O O O O O O O O Hf O O Hf O O O O O Ca Ta O O O O O Ca Ca Ta O O Ta O Ta O Ca", "tags": "1110001110011001101110100001111000000010001001111010111100111110101110002211112111212211122112112221222112211121111121111221221112121211221111121111111111111111111111", "positions_angstrom": [[6.647, 9.1, 10.483], [8.68, 9.426, 12.522], [0.581, 3.77, 14.121], [5.177, 0.056, 7.178], [10.236, 8.836, 7.564], [8.065, 0.122, 8.877], [1.202, 10.046, 15.97], [10.001, 7.553, 11.368], [7.965, 10.399, 13.639], [1.141, 4.42, 7.957], [4.697, 5.555, 5.997], [1.277, 1.663, 12.015], [9.108, 7.252, 14.028], [2.021, 5.082, 5.593], [1.091, 3.98, 6.391], [1.532, 2.618, 13.323], [2.131, 9.163, 12.457], [6.965, 6.523, 7.141], [8.896, 7.824, 12.515], [4.575, 4.033, 9.48], [1.06, 6.607, 9.478], [5.476, 10.496, 8.741], [7.967, 6.948, 9.467], [4.266, 1.364, 6.779], [8.49, 2.088, 7.148], [3.159, 6.142, 6.123], [2.283, 10.496, 5.807], [6.713, 0.081, 9.804], [0.513, 3.012, 15.536], [2.064, 2.255, 10.75], [5.425, 6.816, 10.573], [9.384, 10.019, 6.768], [2.674, 8.983, 6.321], [4.204, 9.258, 6.898], [2.622, 1.268, 6.791], [8.585, 3.684, 6.804], [8.774, 4.814, 7.985], [2.877, 6.382, 7.71], [3.016, 1.458, 9.694], [6.706, 0.15, 6.572], [2.934, 7.616, 5.439], [1.292, 8.655, 7.152], [3.743, 9.13, 12.588], [8.154, 0.487, 7.299], [1.854, 2.555, 6.212], [1.257, 5.215, 14.11], [3.204, 4.897, 9.768], [6.377, 10.07, 13.648], [5.494, 3.86, 10.798], [9.471, 7.399, 7.371], [6.497, 2.789, 11.568], [7.084, 4.106, 6.214], [8.056, 3.206, 11.227], [8.196, 6.45, 15.296], [6.441, 1.279, 10.859], [3.621, 0.254, 10.458], [10.009, 3.853, 5.958], [5.543, 4.683, 8.361], [1.8, 8.649, 10.885], [9.636, 3.695, 13.317], [9.051, 2.552, 12.316], [7.526, 7.092, 12.0], [0.478, 8.009, 10.164], [2.164, 1.002, 8.351], [6.868, 7.462, 10.542], [2.068, 5.464, 8.774], [8.328, 7.681, 16.347], [4.054, 2.576, 9.086], [8.237, 1.475, 13.242], [8.352, 6.4, 8.003], [6.032, 5.204, 6.887], [10.206, 9.215, 9.144], [8.72, 3.768, 22.994], [1.214, 10.629, 22.376], [5.127, 9.816, 20.098], [9.087, 6.534, 18.708], [9.357, 0.867, 18.92], [1.583, 5.467, 20.758], [2.657, 9.029, 22.824], [1.203, 7.354, 18.775], [0.894, 7.261, 15.954], [10.049, 8.785, 15.677], [9.298, 9.112, 24.639], [5.214, 4.024, 21.621], [1.245, 2.034, 24.3], [2.426, 1.992, 22.638], [8.443, 8.438, 18.643], [4.347, 6.065, 21.685], [1.808, 1.36, 15.495], [3.474, 3.811, 22.79], [8.031, 1.85, 22.79], [-0.099, 10.899, 20.613], [9.666, 8.907, 20.265], [6.155, 5.185, 23.535], [5.287, 0.62, 21.729], [4.645, 1.342, 18.354], [9.111, 7.462, 22.753], [6.557, 8.176, 24.566], [5.282, 7.049, 23.614], [9.311, 2.21, 21.072], [9.225, 10.604, 22.499], [0.849, 3.984, 22.501], [1.326, 9.08, 24.454], [6.11, 2.554, 22.536], [8.873, 5.08, 15.745], [-0.029, 7.355, 24.214], [1.068, 7.244, 22.516], [1.355, 2.117, 20.838], [4.861, 7.816, 20.666], [2.775, 8.299, 20.938], [1.237, 5.46, 24.524], [5.346, 3.232, 17.884], [6.106, 5.279, 17.633], [5.196, 3.677, 15.838], [1.687, 9.068, 18.017], [7.034, 9.78, 18.125], [8.064, 5.672, 22.755], [3.999, 2.066, 20.958], [0.09, 3.89, 20.547], [1.465, 8.147, 13.512], [0.37, 7.058, 20.586], [2.368, 5.605, 22.815], [-0.143, 3.817, 24.195], [2.474, 1.76, 17.164], [7.727, 8.972, 23.16], [9.24, 1.852, 24.482], [2.564, 2.3, 19.127], [9.491, 5.598, 21.066], [5.267, 10.163, 16.144], [6.724, 10.766, 23.158], [4.994, 5.585, 15.911], [9.261, 5.643, 24.535], [7.058, 1.099, 20.599], [4.741, 8.82, 22.377], [6.7, 7.521, 22.079], [3.449, 0.758, 14.453], [3.286, 7.196, 23.876], [3.652, 0.453, 23.062], [7.222, 2.289, 17.476], [1.51, 10.533, 19.304], [7.423, 5.441, 19.266], [3.736, 8.869, 18.008], [6.299, 3.453, 19.637], [0.032, 10.702, 24.088], [3.076, 5.952, 16.388], [6.903, 5.135, 21.136], [10.228, 1.778, 11.569], [10.05, 9.104, 17.584], [3.747, 3.837, 18.831], [4.132, 8.71, 10.336], [2.386, 6.736, 14.782], [6.598, 7.375, 19.399], [6.252, 3.224, 13.08], [8.862, 3.851, 19.147], [6.671, 6.164, 14.756], [1.473, 10.653, 12.558], [0.33, 5.377, 17.383], [5.657, 5.508, 12.636], [5.196, 10.084, 18.118], [8.802, 10.203, 14.978], [1.028, 3.607, 18.799], [4.59, 9.811, 14.46], [3.989, 5.876, 14.014], [7.994, 2.096, 19.253], [3.696, 8.266, 15.072], [7.505, 3.188, 15.267]]}, "run_times": ["melt and quench of 2 cells with the learned potential PET-MAD, 64 runs (166 atoms): 2,098 to 5,606 s each on 4 vCPUs (AMD EPYC, Intel Xeon).", "r²SCAN relaxation, 128 runs (166 atoms): 123 to 838 s each on 16 vCPUs (AMD EPYC, Intel Xeon).", "HSE06 single point, 4 runs (166 atoms): 647 to 908 s each on 16 vCPUs (AMD EPYC, Intel Xeon)."]}